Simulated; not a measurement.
{"reaction": "SeMe(NiPr2) → SeMe + NiPr2", "what": "Loss of NiPr2 from (diisopropylamido)(methyl)selenium as a radical, in the gas", "ligands": {"Me": "methyl", "NiPr2": "diisopropylamido"}, "about": "Each species is calculated as one uncharged molecule in vacuum, in its lowest form found, whatever its form in a real solid, liquid or vapour. Molecules are chosen to fill series, and some have never been made.", "series": ["Loss of NiPr2 from MMe(NiPr2) as a radical, in the gas", "Loss of X from SeMeX as a radical, in the gas", "Loss of NiPr2 from Se(NiPr2)Z as a radical, in the gas"], "method": {"program": "The DFT code, in Gaussian basis sets, with all electrons and scalar relativity (X2C).", "structures": "Shapes, conformers and spins were searched with the learned potential OrbMol-v2. The lowest few of each spin were then relaxed in PBE0-D3(BJ), which also gave the harmonic vibrations. That used x2c-TZVPPall on C and H, and the energies' basis on other atoms.", "energies": "Single points on those structures, each with a search for lower electronic states, in x2c-TZVPPall (quadruple zeta from K on) with added diffuse functions, and with no counterpoise correction. Open shells are unrestricted, and so is a singlet where that lowers it. Each species has the spin that is lowest in ωB97M-V, which is the main method. ωB97M(2) is a double hybrid.", "CCSD(T)": "On restricted Hartree–Fock orbitals, in x2c-TZVPPall, plus MP2's change on going to x2c-QZVPPall with added diffuse functions. Hf to Hg instead have cc-pwCVTZ-PP and cc-pwCVQZ-PP, with core potentials. The valence is correlated, with any shells just under it, and the rest is frozen. It isn't extrapolated to a complete basis.", "thermal_terms": "An ideal gas at 1 bar, of rigid rotors with PBE0-D3(BJ)'s unscaled harmonic vibrations. The entropy of modes under about 100 cm⁻¹ is damped by Grimme's formula. Only one conformer counts, so entropies and free energies of floppy molecules are rough. All the methods share these terms, and the spin–orbit shift.", "charges_and_bond_orders": "Intrinsic charges and spin populations come from the DFT code's own form of intrinsic atomic orbitals, and bond orders are Wiberg–Mayer indices in similar orbitals.", "spin_orbit_coupling": "Only degenerate radicals' first-order lowering is counted, from their PBE0 orbitals, or for a free atom from the DFT code's built-in PBE atom."}, "check_against_measurements": "This reaction counts as unchecked, as the check had too few cases like it. On 36 measured main-group bond enthalpies (nearly all to H, halogens or alkyls, and none of them to Ga or In), ωB97M-V is off by a mean of 10 kJ/mol (3.1%), and passes the marks that were set beforehand.", "check_of_the_search": "Of 139 random reactions that were searched again, with 2.5 times the effort and other random starts, 0 of 263 species and 2 of 32 saddles came out over 4 kJ/mol lower. The largest fall in a barrier was 41 kJ/mol (13%). The reaction enthalpies moved by a mean of 0.1 kJ/mol (0.04%). That leaves out 1 whose repeat hadn't ended.", "products_less_reactants": {"enthalpy_at_298_K_kJ_per_mol": {"ωB97M-V": 190.4, "PBE0-D3(BJ)": 187.5, "r²SCAN-D4": 171.1, "ωB97M(2)": 202.5, "CCSD(T)": 197.7}, "agreement": "The 5 values agree on its sign. They span 31 kJ/mol, or 16% of ωB97M-V's.", "its_parts_kJ_per_mol": {"ωB97M-V electronic energy": 213.1, "spin–orbit shift": -10.4, "PBE0-D3(BJ) zero-point energy": -14.2, "heating to 298 K": 1.9}, "PBE0-D3(BJ)_entropy_at_298_K_J_per_mol_K": 184, "ωB97M-V_Gibbs_energy_at_1_bar_kJ_per_mol": {"298 K": 135, "500 K": 98, "700 K": 60}, "D3(BJ)_dispersion's_part_of_PBE0's_value_kJ_per_mol": 21.4}, "the_broken_bond_in_PBE0-D3(BJ)": {"ligand": "NiPr2", "distances_Å": {"Se–N": 1.84}, "bond_order": 0.94, "relaxed_force_constant_N_per_m": 276, "ligand's_intrinsic_charge_e": -0.2, "ligand's_Bader_charge_e": -0.34, "electronic_energy_to_part_the_unrelaxed_fragments_kJ_per_mol": 232, "their_relaxation_afterwards_kJ_per_mol": {"the rest": 0, "the ligand": -23}}, "ceilings_on_the_rate": {"method": "A rough ceiling, as no path was searched: the equilibrium constant, times the rate at which the two products would rejoin if every collision of hard spheres 5 Å across did so, and at most kT/h. A barrier to rejoining, a change of spin or the need to line up makes the real rate lower, perhaps by powers of ten. It's the forward rate alone, in the high-pressure limit, so a small molecule at a reactor's pressure can be far slower, and a surface far faster. The rates aren't checked against measurements, and an error of 10 kJ/mol changes one 8-fold at 300 °C. The methods share their entropies, whose error can be tenfold too, and isn't in the spread.", "200 °C": {"log10_of_the_rate_per_s": {"ωB97M-V": -1.6, "PBE0-D3(BJ)": -1.3, "r²SCAN-D4": 0.5, "ωB97M(2)": -2.9, "CCSD(T)": -2.4}, "spread_across_methods_in_powers_of_ten": 3.5, "in_ωB97M-V": {"set_by": "the products' parting", "ΔH_kJ_per_mol": 189, "log10_of_the_prefactor_of_exp(−ΔH/RT)_per_s": 19.3}}, "300 °C": {"log10_of_the_rate_per_s": {"ωB97M-V": 2.0, "PBE0-D3(BJ)": 2.3, "r²SCAN-D4": 3.8, "ωB97M(2)": 1.0, "CCSD(T)": 1.4}, "spread_across_methods_in_powers_of_ten": 2.9, "in_ωB97M-V": {"set_by": "the products' parting", "ΔH_kJ_per_mol": 188, "log10_of_the_prefactor_of_exp(−ΔH/RT)_per_s": 19.2}}, "400 °C": {"log10_of_the_rate_per_s": {"ωB97M-V": 4.6, "PBE0-D3(BJ)": 4.8, "r²SCAN-D4": 6.1, "ωB97M(2)": 3.7, "CCSD(T)": 4.0}, "spread_across_methods_in_powers_of_ten": 2.4, "in_ωB97M-V": {"set_by": "the products' parting", "ΔH_kJ_per_mol": 187, "log10_of_the_prefactor_of_exp(−ΔH/RT)_per_s": 19.1}}}, "species": [{"species": "SeMe(NiPr2)", "name": "(diisopropylamido)(methyl)selenium", "formula": "C7H17NSe", "spin": "singlet", "starts_relaxed": {"by the learned potential": 40, "by DFT, until clearly higher": 3}, "in_PBE0-D3(BJ)": {"bonds_to_the_centre": [{"ligand": "Me", "count": 1, "distances_Å": {"Se–C": 1.942}, "bond_order": 0.99, "relaxed_force_constant_N_per_m": 252, "ligand's_intrinsic_charge_e": -0.08}, {"ligand": "NiPr2", "count": 1, "distances_Å": {"Se–N": 1.84}, "bond_order": 0.94, "relaxed_force_constant_N_per_m": 276, "ligand's_intrinsic_charge_e": -0.2}], "angles_degrees": {"C–Se–N": [99]}, "centre's_charge_e": {"intrinsic": 0.28, "Bader": 0.45}, "dipole_moment_D": 0.92, "highest_filled_level_eV": -6.11, "orbital_gap_eV": 5.87, "zero_point_energy_kJ_per_mol": 609.1, "entropy_at_298_K_J_per_mol_K": 459, "strongest_harmonic_infrared_bands_[cm⁻¹,km/mol]": [[1216, 47], [1398, 48], [3047, 73], [3124, 70], [3136, 78]], "atoms_Å": "Se 0.000 0.000 0.000; C 1.818 -0.041 0.682; H 2.473 0.524 0.023; H 2.158 -1.070 0.771; H 1.788 0.427 1.666; C -1.074 0.792 -3.020; C 0.243 0.054 -2.803; C 1.402 1.038 -2.788; N 0.296 -0.811 -1.625; C -0.191 -2.184 -1.765; C 0.584 -3.116 -0.849; C -1.692 -2.373 -1.566; H -1.029 1.394 -3.930; H -1.269 1.466 -2.182; H -1.916 0.107 -3.113; H 0.395 -0.625 -3.650; H 2.353 0.513 -2.690; H 1.418 1.626 -3.707; H 1.299 1.731 -1.949; H 0.051 -2.457 -2.799; H 1.657 -3.026 -1.025; H 0.381 -2.875 0.197; H 0.287 -4.153 -1.017; H -1.966 -3.421 -1.703; H -1.975 -2.082 -0.552; H -2.275 -1.779 -2.269"}}, {"species": "SeMe", "name": "methylselenium", "formula": "CH3Se", "spin": "doublet", "⟨S²⟩_in_ωB97M-V": 0.753, "starts_relaxed": {"by the learned potential": 16, "by DFT, until clearly higher": 3}, "in_PBE0-D3(BJ)": {"bonds_to_the_centre": [{"ligand": "Me", "count": 1, "distances_Å": {"Se–C": 1.932}, "bond_order": 1.06, "relaxed_force_constant_N_per_m": 264, "ligand's_intrinsic_charge_e": -0.04}], "centre's_charge_e": {"intrinsic": 0.04, "Bader": 0.06}, "centre's_intrinsic_spin_population": 0.99, "dipole_moment_D": 1.49, "highest_filled_level_eV": -6.3, "orbital_gap_eV": 2.54, "zero_point_energy_kJ_per_mol": 92.3, "entropy_at_298_K_J_per_mol_K": 254, "strongest_harmonic_infrared_bands_[cm⁻¹,km/mol]": [[520, 29], [1366, 6], [1459, 12], [3056, 5], [3144, 7]], "atoms_Å": "Se 0.000 0.000 0.000; C -0.362 -0.458 -1.841; H -1.317 -0.046 -2.160; H 0.434 0.002 -2.432; H -0.327 -1.535 -1.984"}}, {"species": "NiPr2", "name": "diisopropylaminyl radical", "formula": "C6H14N", "smiles": "CC(C)[N]C(C)C", "spin": "doublet", "⟨S²⟩_in_ωB97M-V": 0.754}], "run_times": ["search over shapes, conformers and spins, with the learned potential OrbMol-v2, 3 runs (5 to 26 atoms): 17 to 206 s each on 4 vCPUs (AMD EPYC).", "PBE0-D3(BJ) relaxations and vibrations, in the DFT code, 2 runs (21 to 26 atoms): 71 to 217 s each on 8 vCPUs (AMD EPYC).", "single points in four functionals, with PBE0's charges and bond orders, in the DFT code, 2 runs (21 to 26 atoms): 65 to 134 s each on 8 vCPUs (AMD EPYC).", "PBE0-D3(BJ) relaxations and vibrations, in the DFT code (5 atoms): 79 s on 4 vCPUs (AMD EPYC).", "single points in four functionals, with PBE0's charges and bond orders, in the DFT code (5 atoms): 34 s on 4 vCPUs (AMD EPYC).", "CCSD(T) in a triple-zeta basis, and MP2 in a quadruple-zeta one, in the DFT code (26 atoms): 31 s on one H200.", "CCSD(T) in a triple-zeta basis, and MP2 in a quadruple-zeta one, in the DFT code (5 atoms): 53 s on 4 vCPUs (AMD EPYC).", "CCSD(T) in a triple-zeta basis, and MP2 in a quadruple-zeta one, in the DFT code, in which at least one calculation stopped for want of memory (21 atoms): 104 s on 16 vCPUs (AMD EPYC).", "CCSD(T) in a triple-zeta basis, and MP2 in a quadruple-zeta one, in the DFT code (21 atoms): 586 s on 32 vCPUs (AMD EPYC).", "PBE0-D3(BJ) single points of the two unrelaxed fragments, in the DFT code (21 atoms): 8 s on 8 vCPUs (AMD EPYC)."]}